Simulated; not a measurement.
{"formula": "Rb2LiUCl6", "space_group": "Fm-3m", "property": "refractive index and optical absorption", "method": {"name": "r²SCAN+U by independent particles, moved to HSE06's gap, without excitons, local fields, phonons or spin–orbit coupling", "program": "dft", "known_error": "We have no test on magnets, and in our tests on 54 other crystals with direct gaps over 1.2 eV, it missed the refractive index measured below the gap by 3% on average."}, "notes": ["In a magnet one shift for all transitions is crude, and those within an ion's own shell, which colour many such crystals, are missing. With uranium, spin–orbit coupling could lower the edge by anything from almost nothing to about 1.2 eV, and no value from this spectrum is corrected for that. If p, d or f levels of uranium form a band edge, spin–orbit coupling mixes them, which can brighten a weak or forbidden transition, though not one that parity forbids. r²SCAN+U misplaces the f levels of uranium, so the transitions from or to them are unreliable.", "Spin–orbit coupling, which is left out, splits a partly filled f shell, and may change the gap and this spectrum markedly.", "The onsets share the error of HSE06's gap. We have no test on such magnets, and in our tests on four magnetic dioxides of actinides HSE06 missed the measured gap by 0.3 eV on average.", "The remaining notes are on the crystal's structure and ground state.", "The ground state's moments on uranium are the spins alone, without the orbital moments that spin–orbit coupling brings. The real moments on uranium, and their order, may be quite different, or they may vanish.", "In our tests on UO₂, CeO₂ and CeF₃, the gap in r²SCAN+U was about 1 to 3 eV too narrow (against the measured gaps in Chen and Kaltsoyannis, J. Phys. Chem. C 126, 11426, 2022; Lukens et al., Chemical Science, 2023; and Itoh et al., Journal of Luminescence, 2009).", "With spin–orbit coupling a gap in r²SCAN+U is usually too narrow, so it needn't be nearer the real one than the gap without.", "r²SCAN+U can choose the wrong magnetic order, or give one to a crystal that really has none."], "caution": "The crystal's structure or ground state is in some doubt; see the notes after the results.", "structure": {"cell": {"a": 10.576}, "sites": [["Rb", "8c", 0.25, 0.25, 0.25], ["Li", "4a", 0, 0, 0], ["U", "4b", 0.5, 0.5, 0.5], ["Cl", "24e", 0.241, 0, 0]], "relaxed_in": "r²SCAN+U (U = 1 eV on uranium)", "starting_structure": "a calculated one from the Alexandria database"}, "values": {"refractive_index_at_long_wavelengths": 1.71, "electronic_permittivity": 2.93, "refractive_index_at_589_nm": 1.76, "abbe_number": 14, "onset_of_direct_absorption_at_1_per_μm_eV": 2.97, "onset_above_band_gap_eV": 0.04, "onset_of_direct_absorption_at_10_per_μm_eV": 3.08, "direct_absorption_at_589_nm_per_μm": 0, "efficiency_of_an_ideal_solar_cell_0.5_μm_thick_by_direct_absorption_percent": 4.3}, "ground_state": {"method": "r²SCAN+U", "program": "dft", "energy_above_hull_meV_per_atom": 42, "magnetic_order": "ferromagnetic", "kind_of_order_is_decided_in_this_method": false}, "notes_on_the_results": {"notes": ["Every transition is moved up by 0.44 eV, which makes the least direct gap 2.97 eV, as in HSE06. The band gap in HSE06 is 2.93 eV, and without phonons nothing is absorbed between the two.", "The transition across r²SCAN+U's least direct gap, at Γ, is weak: its Kane energy 2|p|²/m is 0.31 eV, as a mean over polarisations. Several states lie at each end, and the Kane energy is summed over those at one end. No transition at that point up to 3.0 eV higher has a mean Kane energy of 1 eV.", "Up to 10 eV, the mean ε₂, smoothed by 0.1 eV, has peaks of 1.1 at 3.3 eV and 3.9 at 7.5 eV.", "Sunlight (AM1.5G) offers 2.3 mA/cm² above the band gap of 2.93 eV, of which a film 500 nm thick on a mirror, with no reflection at its front, absorbs 1.8. With only the radiative loss of a perfect absorber with that gap, a film's efficiency would be 4.3%.", "The remaining notes are on the crystal's structure and ground state.", "The magnetic order is undecided, since the lowest states are too close to rank with confidence. The spins lie 7.5 Å or more apart and hardly couple, so they would be paramagnetic at all but the lowest temperatures."]}, "run_times": {"this_property": ["HSE06 single point with band energies, 2 runs (10 atoms, 3×3×3 k-mesh, bands at 3 k-points, spin-polarised): 59 to 78 s each on 16 vCPUs (Intel Xeon).", "PBEsol+U single point, 3 runs (10 atoms, 2×2×2 k-mesh, spin-polarised): 6 to 12 s each on 4 vCPUs (Intel Xeon), summing to 25 s.", "PBEsol+U search for the lowest filling of the orbitals (10 atoms, 2×2×2 k-mesh, spin-polarised, light settings): 53 s on 4 vCPUs (Intel Xeon).", "r²SCAN+U single point with independent-particle optics, 2 runs (10 atoms, 128 k-points, spin-polarised): 48 s (1 k-point for the optics, 35 empty bands) and 5.6 min (65 empty bands, k·p interpolation between the k-points) on 4 vCPUs (Intel Xeon).", "Together these used 67 vCPU-minutes."]}}